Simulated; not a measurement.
{"formula": "YCrOTe2", "space_group": "C2/m", "property": "magnetic ground state among collinear orders", "method": {"name": "r²SCAN", "program": "dft", "known_error": "On metals of V to Ni other than oxides and halides in our tests, it told rightly whether a magnet has a net moment or is an antiferromagnet in 82 of 96, made strong magnets' net moments 14% too large on average, and gave moments to 13 of 22 that have no magnetic order. Its competing phases and elements may have used one too. Put on one zero, their energies agreed within 0.13 meV per atom in nine of ten, but about one magnetic run in fifty ended in another state."}, "notes": ["The moments are spins alone, and a site's is that within a sphere whose radius is about 0.4 of its atom's shortest bond.", "A label such as Cr1 counts that element's sites, in the structure's order.", "The values with spin–orbit coupling rest on a further run, with no atom moved and the spins started along c. All the others leave it out.", "The polarisation is averaged over about 0.1 eV.", "Moments that are too large can reverse the polarisation's sign, as they do in iron.", "In our tests r²SCAN made most magnetic metals' net moments too large, a few by over half. A weak moment can be several times too large, and even a large one may not be real."], "caution": "Some of these results are doubtful; see the notes after them.", "structure": {"cell": {"a": 11.933, "b": 3.922, "c": 9.275, "beta": 95.44}, "sites": [["Y", "4i", 0.2104, 0, 0.3466], ["Cr", "2a", 0, 0, 0], ["Cr", "2d", 0, 0.5, 0.5], ["O", "4i", 0.3342, 0, 0.5467], ["Te", "4i", 0.0595, 0, 0.7089], ["Te", "4i", 0.351, 0, 0.9316]], "relaxed_in": "r²SCAN", "starting_structure": "a calculated one, made by putting other elements into a structure from the Materials Project or the Crystallography Open Database and relaxing it with the learned potential PET-OMat"}, "values": {"magnetic_order": "ferromagnetic", "kind_of_order_is_decided_in_this_method": true, "net_moment_μB_per_formula_unit": 3.12, "magnetisation_T": 0.34, "site_moments_μB": {"Cr1": 3.19, "Cr2": 2.78, "Te1": -0.11, "Te2": -0.12}, "spin_polarisation_at_fermi_level_percent": 68, "with_spin_orbit": {"sizes_of_spin_moments_μB": {"Cr": {"from": 2.79, "to": 3.19}}, "net_spin_moment_μB_per_formula_unit": 3.12}, "without_it_on_the_same_k_points": {"sizes_of_spin_moments_μB": {"Cr": {"from": 2.78, "to": 3.18}}, "net_spin_moment_μB_per_formula_unit": 3.09}, "list_of_orders": [{"order": "parallel spins", "energy_meV_per_magnetic_atom": 0}, {"order": "spins opposed in none of the Cr1–Cr1 pairs at 3.92 Å, none of the Cr2–Cr2 pairs at 3.92 Å, none of the Cr1–Cr2 pairs at 5.04 Å and half of the Cr1–Cr1 pairs at 6.28 Å", "energy_meV_per_magnetic_atom": 7.4}, {"order": "spins opposed in none of the Cr1–Cr1 pairs at 3.92 Å, none of the Cr2–Cr2 pairs at 3.92 Å, none of the Cr1–Cr2 pairs at 5.04 Å and all of the Cr1–Cr1 pairs at 6.28 Å", "energy_meV_per_magnetic_atom": 16.5}, {"order": "spins opposed in all of the Cr1–Cr1 pairs at 3.92 Å, none of the Cr2–Cr2 pairs at 3.92 Å, half of the Cr1–Cr2 pairs at 5.04 Å and half of the Cr1–Cr1 pairs at 6.28 Å", "energy_meV_per_magnetic_atom": 63}]}, "ground_state": {"method": "r²SCAN", "program": "dft", "energy_above_hull_meV_per_atom": 118}, "notes_on_the_results": {"notes": ["By their coarse meshes of k-points, the list's energies can be several meV off.", "This is the lowest state found from 12 collinear starts. The list's distances and energies, per Cr, are from rougher runs with fewer k-points, on the structure relaxed from parallel spins. With the two compared states relaxed and with the full k-points, the best other state of short period lies 14.8 meV per Cr higher. An order that turns over less often, as with two layers up and two down, lies closer to parallel spins, at +8.1 meV per Cr with the full k-points, but isn't counted as the best other state. The list leaves out further states, from +36 up."]}}